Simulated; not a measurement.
{"formula": "KEuGeS4", "space_group": "P2_1", "property": "relaxed structure and ground state", "method": {"name": "PBE", "program": "dft", "in_general": "The crystal is relaxed with density functional theory in a plane-wave PAW code, using PBE, a GGA functional, with spin. DFT starts from a learned potential's guess (PET-MAD or PET-OMat) where that lies near the starting structure, and from the starting structure too where the guess goes far. A few collinear magnetic orders are tried wherever a moment survives, and the relaxation keeps the starting symmetry unless such an order lowers it. All this is at 0 K, for perfectly ordered crystals, without zero-point energy, spin–orbit coupling, a Hubbard U or long-range dispersion forces.", "caveats": ["The ground state's runs didn't search the filling of the open d or f shell, so a state of lower energy, perhaps with a gap, may have been missed."]}, "caution": "Some of these results are doubtful; see the notes after them.", "values": {"volume_Å3_per_atom": 27.34, "density_g_per_cm3": 3.4, "formation_energy_eV_per_atom": -1.124, "band_gap_eV": 0.0, "magnetic_order": "ferromagnetic", "net_spin_moment_μB_per_formula_unit": 6.0, "largest_atomic_spin_moment_μB": 6.38}, "structure": {"cell": {"a": 6.741, "b": 6.735, "c": 8.822, "beta": 107.13}, "sites": [["K", "2a", 0.2314, 0, 0.4346], ["Eu", "2a", 0.2696, 0.9709, 0.9444], ["Ge", "2a", 0.2734, 0.5165, 0.1778], ["S", "2a", 0.0707, 0.5784, 0.9321], ["S", "2a", 0.0751, 0.521, 0.337], ["S", "2a", 0.48, 0.251, 0.775], ["S", "2a", 0.4712, 0.2439, 0.2046]], "relaxed_in": "PBE", "starting_structure": "a measured one from the Crystallography Open Database", "before_relaxation": {"space_group": "P2_1", "cell": {"a": 6.51, "b": 6.649, "c": 8.603, "beta": 107.8}, "sites": [["K", "2a", 0.2329, 0, 0.4361], ["Eu", "2a", 0.2698, 0.9822, 0.9475], ["Ge", "2a", 0.2792, 0.5165, 0.1792], ["S", "2a", 0.0729, 0.5746, 0.927], ["S", "2a", 0.0792, 0.5187, 0.3411], ["S", "2a", 0.4741, 0.2554, 0.7753], ["S", "2a", 0.4843, 0.2459, 0.2084]]}}, "measured": ["Measured at 167 K: a = 6.510 Å, b = 6.649 Å, c = 8.603 Å and β = 107.80° (Evenson and Dorhout, Inorganic Chemistry, 2001; COD 4319635). The relaxed volume is 8.0% larger. In the measured cell, the relaxed fractional coordinates put every atom within 0.09 Å of its measured place."], "notes_on_the_results": {"notes": ["Relaxed KEuGeS₄: space group P2_1, 14 atoms in the primitive cell, 27.34 Å³ per atom, 3.40 g/cm³", "Neighbours: K has 8 S at 3.29 to 3.69 Å. Eu has 7 S at 2.88 to 3.01 Å. Ge has 4 S (1 at 2.21, 1 at 2.23 and 2 at 2.24 Å) [GeS₄ tetrahedron, angles 100 to 115°]. S1 has 1 Ge at 2.23 Å, 2 Eu at 2.91 and 2.95 Å and 1 K at 3.32 Å. S2 has 1 Ge at 2.21 Å, 1 Eu at 2.88 Å and 3 K (1 at 3.29, 1 at 3.42 and 1 at 3.69 Å). S3 and S4 have 1 Ge at 2.24 Å, 2 Eu at 2.91 to 3.01 Å and 2 K at 3.37 to 3.66 Å. The shortest Eu–Ge distance is 3.51 Å.", "Formation energy: −1.124 eV per atom, from bcc K (space group Im-3m), bcc Eu (space group Im-3m, antiferromagnetic in PBE), Ge (space group Fd-3m) and orthorhombic S₈ (space group Fddd).", "A moment of about 6 μB marks Eu as trivalent, or nearly so. The real trivalent ion has no moment in its ground state, since its orbital moment, which is left out here, cancels its spin. PBE also puts its one empty majority-spin 4f level at or just above the Fermi level, which closes any real gap or makes it far too narrow.", "Magnetism: undecided, since the lowest states are too close to rank with confidence. One has opposed spins and no net moment, and the results here are for another, which is ferromagnetic, with a net moment of 6.00 μB per formula unit (μ₀M = 0.365 T). The moments within atomic spheres, whose radii are about 0.4 of each atom's shortest bond and so grow with it, are Eu 6.38, S1 −0.08, S2 −0.05, S3 −0.09, S4 −0.09 μB.", "This is the lowest state found from 11 collinear starts. On the structure relaxed from parallel spins, rougher runs with fewer k-points give the states these energies in meV per Eu, by the share of Eu–Eu pairs that are opposed: parallel, 0; none at 4.49 Å, none at 5.25 Å and all at 8.32 Å, +1.9; 1/4 at 4.49 Å, 1/4 at 5.25 Å and 1/4 at 8.32 Å, +12.9; none at 4.49 Å, all at 5.25 Å and none at 8.32 Å, +15.2; all at 4.49 Å, none at 5.25 Å and all at 8.32 Å, +19.1. With the full k-points, and relaxed only where that promised a gain, the best other state lies 1.9 meV per Eu higher. The list leaves out further states, from +16.2 up.", "Band gap (PBE): none, as the valence and conduction bands overlap, by at least 0.14 eV. The density of states at the Fermi level, averaged over about 0.1 eV, is 0.78 per eV per atom. Its spin polarisation is 98%, in favour of the majority spin. It is a half-metal: the minority spin has a gap of 2.61 eV, with the Fermi level 0.08 eV above the gap's lower edge. But PBE puts europium's filled 4f states too high, which often closes a gap, and makes what is said of the two spins unreliable. The electrons here nearly fill whole bands, so the real crystal may well be a semiconductor."], "on_the_method": {"caveats": ["A moment of about 6 μB marks Eu as trivalent, or nearly so. The real trivalent ion has no moment in its ground state, since its orbital moment, which is left out here, cancels its spin. PBE also puts its one empty majority-spin 4f level at or just above the Fermi level, which closes any real gap or makes it far too narrow.", "The density of states at the Fermi level, averaged over about 0.1 eV, is 0.78 per eV per atom. Its spin polarisation is 98%, in favour of the majority spin. It is a half-metal: the minority spin has a gap of 2.61 eV, with the Fermi level 0.08 eV above the gap's lower edge. But PBE puts europium's filled 4f states too high, which often closes a gap, and makes what is said of the two spins unreliable."]}}, "run_times": {"this_calculation": ["PBE single point (14 atoms, 24 k-points, spin-polarised): 43 s on 4 vCPUs (Intel Xeon).", "PBE single point, 17 runs (spin-polarised): from 13 s (14 atoms, 96 k-points, light settings) to 2.7 min (56 atoms, 24 k-points, light settings) on 16 vCPUs, summing to 15 min.", "PBE relaxation (14 atoms, 96 k-points, spin-polarised, 7 steps): 2.1 min on 16 vCPUs (AMD EPYC).", "PBE single point with band energies, 3 runs (14 atoms, 240 k-points, spin-polarised): from 60 s (bands at 10 k-points) to 2.1 min (bands at 182 k-points) on 16 vCPUs (AMD EPYC), summing to 4.4 min.", "Together these used 5.7 vCPU-hours."]}}